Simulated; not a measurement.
{"material": "MoNi₃ on Cd₂SeTe(110)", "family": "metallic compounds on III–V and II–VI semiconductors", "design": {"semiconductor": "Cd2SeTe", "face": "(110)", "contact": "MoNi3"}, "name": "MoNi₃ on Cd₂SeTe(110)", "semiconductor": "Cd2SeTe", "semiconductor_face": "(110)", "contact": "MoNi3", "contact_structure": "relaxed from COD 1522820", "contact_space_group": "Pmmn", "spin": "none, so any magnetic order is left out", "terminating_element": null, "segregated_element": null, "method": "Periodic cells of alternating semiconductor and contact, each with two interfaces and its own orientation of the contact, which takes the strain. The learned potential PET-MAD chose each cell's endings and arrangement. Our DFT code then relaxed all but the semiconductor's middle in r²SCAN (PAW, 480 eV). A barrier joins r²SCAN's Fermi level to the bulk's HSE06 band edges through the electrostatic potential in that middle, with spin–orbit coupling in the valence edge. It and the interface energy are means of the cell's two interfaces. The interface energy is against the bulk semiconductor and the strained contact, whose strain energy is the learned potential's, at the chemical potentials given, which are in the middle of any range that is left free, and against the pure element for any added atoms. That with no reservoir has each cell at the potentials that favour it least, of those that the two crystals allow with the difference between the two mixed elements held as given. A relaxation has settled once its forces are under 0.12 eV/Å and the next step promises under 0.03 eV, or once they are under 0.35 eV/Å and two steps have gained under 0.03 eV.", "check_against_measurements": {"summary": "This method failed its comparison with measurements on such contacts. Against 47 published barriers of cleanly laid contacts on III–V crystals, nearly all pure metals and two on an antimony-covered face, it was 0.30 eV off (root mean square), and 0.19 eV too low on average. The difference between two contacts on one crystal was 0.22 eV off, which is worse than the 0.17 eV of predicting none, though the difference between two semiconductors under one metal did beat that. These compounds, the ordered alloys and interface energies are unchecked. So these values are this method's, and aren't known to be a real contact's.", "properties": {}}, "notes": ["every interface is clean and at 0 K; the search lets the outer 3 to 4 Å of each crystal mix, which for a reactive metal can take up most or all of the contact, as that may be only 11 Å thick", "the search is short and can miss the lowest arrangement, and the barriers have no image lowering or band bending", "the k-mesh is shifted to leave out the zone's centre, so states at a band's very edge aren't sampled; a negative barrier means that the Fermi level lies in the band, and its size is rough", "VASP supplied the band edges' small steps from the k-mesh to the true extrema, and the spin–orbit shift", "the two mixed elements' chemical potentials differ as the energies of formation of CdSe and CdTe do, or as nearly as the contact allows", "Cd₂SeTe is an ordered crystal, which stands for the alloy with equal parts", "a parent compound's calculated gap is 0.2 to 0.4 eV too narrow, so this crystal's is probably narrower than the real alloy's", "the comparison with measurements above has no II–VI crystal; in a separate one, electron barriers on ZnS, ZnTe and CdTe were nearly 0.4 eV too low"], "caution": "Some of these results are doubtful; see the notes after them.", "electron_barrier_eV": -0.22, "hole_barrier_eV": 1.32, "hse06_band_gap_eV": 1.1, "interface_energy_J_per_m2": 1.14, "interface_energy_with_no_reservoir_J_per_m2": 1.37, "values_are": "means over the cells", "cells_without_a_result": 0, "barrier_standard_error_eV": 0.13, "barrier_standard_error_is": "from the difference between a cell's two interfaces", "chemical_potentials_against_the_elements_eV": {"Cd": -0.55, "Se": -0.95, "Te": -0.55, "Mo": -0.11, "Ni": -0.04}, "cells": [{"contact_face": "(110)", "contact_strains_percent": [1.2, -2.3], "area_angstrom2": 85.4, "formula": "Cd35Mo18Ni71Se19Te21", "electron_barrier_eV": -0.22, "hole_barrier_eV": 1.32, "interface_energy_J_per_m2": 1.13, "rough_electron_barriers_at_the_semiconductors_upper_and_lower_faces_from_the_field_in_its_middle_eV": [-0.41, -0.04], "k_mesh": [4, 2, 1], "largest_force_eV_per_angstrom": 0.042, "relaxation_settled": true, "thickest_mixed_layer_angstrom": 0.0, "contact_atoms": 89, "contact_atoms_over_3.6_angstrom_from_the_semiconductors": 49, "structure_from_the_learned_potential": {"lattice_angstrom": [[4.501, 6.324, 0.0], [-9.002, 6.324, 0.0], [-4.123, -0.735, 39.78]], "species": ["Ni", "Ni", "Ni", "Ni", "Ni", "Ni", "Mo", "Mo", "Mo", "Mo", "Mo", "Mo", "Ni", "Ni", "Ni", "Ni", "Ni", "Ni", "Ni", "Ni", "Ni", "Ni", "Ni", "Ni", "Ni", "Ni", "Ni", "Ni", "Ni", "Se", "Te", "Cd", "Cd", "Te", "Cd", "Te", "Cd", "Se", "Se", "Cd", "Cd", "Se", "Te", "Te", "Cd", "Te", "Cd", "Cd", "Se", "Cd", "Se", "Cd", "Se", "Cd", "Cd", "Te", "Cd", "Te", "Cd", "Te", "Se", "Cd", "Se", "Cd", "Se", "Cd", "Cd", "Te", "Cd", "Te", "Cd", "Te", "Se", "Cd", "Se", "Cd", "Se", "Cd", "Cd", "Te", "Cd", "Te", "Cd", "Te", "Se", "Cd", "Se", "Cd", "Se", "Cd", "Cd", "Cd", "Cd", "Te", "Te", "Te", "Cd", "Se", "Cd", "Te", "Te", "Te", "Se", "Se", "Ni", "Ni", "Ni", "Ni", "Ni", "Ni", "Ni", "Ni", "Ni", "Ni", "Ni", "Ni", "Ni", "Ni", "Ni", "Ni", "Ni", "Ni", "Mo", "Mo", "Mo", "Mo", "Mo", "Mo", "Ni", "Ni", "Ni", "Ni", "Ni", "Ni", "Ni", "Ni", "Ni", "Ni", "Ni", "Ni", "Ni", "Ni", "Ni", "Ni", "Ni", "Ni", "Mo", "Mo", "Mo", "Mo", "Mo", "Mo", "Ni", "Ni", "Ni", "Ni", "Ni", "Ni", "Ni", "Ni", "Ni", "Ni", "Ni", "Ni"], "cartesian_positions_angstrom": [[-7.526, 6.64, -18.048], [-1.536, 8.75, -18.053], [-3.509, 4.809, -18.044], [-0.04, 4.515, -18.031], [-5.016, 9.012, -18.026], [2.487, 6.894, -18.029], [-0.193, 2.104, -17.219], [-1.66, 6.341, -17.228], [0.806, 8.661, -17.212], [-3.159, 10.563, -17.206], [-5.138, 6.581, -17.188], [2.339, 4.479, -17.161], [-1.845, 3.869, -16.513], [-3.298, 8.139, -16.475], [0.692, 6.275, -16.466], [4.222, 6.014, -16.459], [-6.796, 8.372, -16.437], [-5.219, 4.189, -16.423], [-1.973, 1.389, -15.66], [-4.91, 9.9, -15.639], [-6.931, 5.996, -15.636], [-1.006, 8.092, -15.598], [0.434, 3.926, -15.565], [-3.366, 5.744, -15.552], [-2.479, 9.916, -14.894], [0.438, 1.424, -14.852], [-3.615, 3.078, -14.857], [-5.051, 7.558, -14.839], [2.456, 5.362, -14.836], [-1.814, 4.411, -14.303], [-6.796, 9.268, -13.94], [0.207, 6.47, -13.845], [-5.244, 5.15, -13.722], [-2.839, 7.822, -13.673], [-4.023, 11.565, -13.641], [-1.463, 1.082, -13.189], [-2.092, 3.425, -11.385], [0.015, 5.093, -11.316], [-4.548, 4.556, -11.223], [-2.275, 9.39, -11.14], [2.175, 3.594, -11.049], [-4.389, 10.987, -11.037], [-2.213, 1.71, -9.081], [-6.743, 7.937, -9.079], [-4.575, 6.119, -9.024], [-2.295, 7.759, -8.916], [0.084, 6.287, -8.915], [-4.513, 12.63, -8.909], [-4.535, 4.716, -6.748], [-2.284, 9.578, -6.748], [-4.511, 11.074, -6.742], [2.266, 3.24, -6.756], [0.031, 4.737, -6.746], [-2.245, 3.281, -6.742], [-4.501, 6.213, -4.5], [-2.25, 7.905, -4.5], [-4.501, 12.537, -4.5], [-6.751, 7.905, -4.5], [0.0, 6.213, -4.5], [2.25, 7.905, -4.5], [-4.501, 4.744, -2.25], [-2.25, 9.598, -2.25], [-4.501, 11.068, -2.25], [2.25, 3.273, -2.25], [0.0, 4.744, -2.25], [-2.25, 3.273, -2.25], [-4.501, 6.213, 0.0], [-2.25, 7.905, 0.0], [-4.501, 12.537, 0.0], [-6.751, 7.905, 0.0], [0.0, 6.213, 0.0], [2.25, 7.905, 0.0], [-4.501, 4.744, 2.25], [-2.25, 9.598, 2.25], [-4.501, 11.068, 2.25], [2.25, 3.273, 2.25], [0.0, 4.744, 2.25], [-2.25, 3.273, 2.25], [-4.501, 6.213, 4.5], [-2.25, 7.905, 4.5], [-4.501, 12.537, 4.5], [-6.751, 7.905, 4.5], [0.0, 6.213, 4.5], [2.25, 7.905, 4.5], [-4.499, 4.731, 6.734], [-2.264, 9.675, 6.669], [-4.552, 11.056, 6.72], [2.283, 3.083, 6.906], [0.022, 4.611, 6.665], [-2.29, 3.179, 6.879], [0.139, 6.62, 8.291], [0.011, 0.386, 8.42], [-4.729, 6.245, 8.904], [-2.333, 7.835, 8.803], [-6.779, 8.052, 9.366], [-2.258, 1.71, 9.34], [-1.694, 9.317, 11.023], [-4.231, 4.753, 11.116], [-2.919, 2.996, 12.485], [2.842, 5.472, 12.731], [-1.02, 7.013, 12.75], [-7.194, 5.169, 12.786], [-4.671, 7.788, 12.99], [0.341, 2.93, 13.005], [-4.783, 5.192, 13.528], [-2.768, 9.001, 13.571], [-6.342, 9.341, 13.669], [0.16, 0.584, 13.686], [-1.295, 4.697, 13.735], [1.217, 7.088, 13.746], [-0.375, 8.979, 14.438], [-2.92, 6.591, 14.437], [-4.446, 10.793, 14.482], [-6.415, 6.938, 14.494], [-1.44, 2.31, 14.519], [1.078, 4.731, 14.528], [-3.127, 4.18, 15.258], [-2.021, 10.746, 15.248], [-4.56, 8.412, 15.29], [0.934, 2.311, 15.343], [-0.569, 6.515, 15.35], [2.902, 6.269, 15.351], [-4.712, 5.958, 16.031], [-2.164, 8.345, 16.059], [1.274, 8.089, 16.083], [-8.184, 6.222, 16.084], [-0.726, 4.098, 16.105], [2.779, 3.856, 16.104], [-4.863, 3.546, 16.878], [-3.815, 10.137, 16.882], [-2.35, 5.917, 16.89], [-6.349, 7.761, 16.897], [1.132, 5.639, 16.916], [-0.841, 1.69, 16.929], [1.013, 3.197, 17.714], [-0.494, 7.42, 17.708], [-6.48, 5.313, 17.678], [-3.969, 7.745, 17.68], [3.522, 5.628, 17.716], [-2.489, 3.527, 17.715], [-8.123, 7.135, 18.51], [-0.638, 5.03, 18.521], [-2.126, 9.249, 18.499], [-5.595, 9.511, 18.512], [1.892, 7.396, 18.532], [-4.106, 5.291, 18.501], [-3.756, 11.065, 19.317], [-0.768, 2.632, 19.334], [-2.273, 6.843, 19.31], [-5.721, 7.076, 19.309], [1.775, 4.965, 19.336], [0.271, 9.182, 19.329], [-3.892, 8.632, 20.112], [3.622, 6.526, 20.132], [-2.395, 4.411, 20.144], [1.639, 2.568, 20.129], [0.13, 6.78, 20.135], [-5.862, 4.674, 20.128], [-5.498, 10.401, 20.94], [-2.515, 1.966, 20.952], [-4.019, 6.168, 20.914], [-1.517, 8.607, 20.927], [-7.491, 6.501, 20.942], [-0.014, 4.391, 20.951]]}, "structure_relaxed_in_r2scan": {"lattice_angstrom": [[4.501, 6.324, 0.0], [-9.002, 6.324, 0.0], [-4.126, -0.742, 39.782]], "species": ["Ni", "Ni", "Ni", "Ni", "Ni", "Ni", "Mo", "Mo", "Mo", "Mo", "Mo", "Mo", "Ni", "Ni", "Ni", "Ni", "Ni", "Ni", "Ni", "Ni", "Ni", "Ni", "Ni", "Ni", "Ni", "Ni", "Ni", "Ni", "Ni", "Se", "Te", "Cd", "Cd", "Te", "Cd", "Te", "Cd", "Se", "Se", "Cd", "Cd", "Se", "Te", "Te", "Cd", "Te", "Cd", "Cd", "Se", "Cd", "Se", "Cd", "Se", "Cd", "Cd", "Te", "Cd", "Te", "Cd", "Te", "Se", "Cd", "Se", "Cd", "Se", "Cd", "Cd", "Te", "Cd", "Te", "Cd", "Te", "Se", "Cd", "Se", "Cd", "Se", "Cd", "Cd", "Te", "Cd", "Te", "Cd", "Te", "Se", "Cd", "Se", "Cd", "Se", "Cd", "Cd", "Cd", "Cd", "Te", "Te", "Te", "Cd", "Se", "Cd", "Te", "Te", "Te", "Se", "Se", "Ni", "Ni", "Ni", "Ni", "Ni", "Ni", "Ni", "Ni", "Ni", "Ni", "Ni", "Ni", "Ni", "Ni", "Ni", "Ni", "Ni", "Ni", "Mo", "Mo", "Mo", "Mo", "Mo", "Mo", "Ni", "Ni", "Ni", "Ni", "Ni", "Ni", "Ni", "Ni", "Ni", "Ni", "Ni", "Ni", "Ni", "Ni", "Ni", "Ni", "Ni", "Ni", "Mo", "Mo", "Mo", "Mo", "Mo", "Mo", "Ni", "Ni", "Ni", "Ni", "Ni", "Ni", "Ni", "Ni", "Ni", "Ni", "Ni", "Ni"], "cartesian_positions_angstrom": [[-7.517, 6.627, -18.045], [-1.519, 8.741, -18.064], [-3.5, 4.829, -18.048], [-0.031, 4.515, -18.033], [-5.004, 9.034, -18.032], [2.493, 6.914, -18.022], [-0.188, 2.109, -17.204], [-1.641, 6.348, -17.231], [0.819, 8.672, -17.221], [-3.149, 10.565, -17.218], [-5.141, 6.594, -17.195], [2.353, 4.487, -17.154], [-1.83, 3.842, -16.499], [-3.284, 8.121, -16.466], [0.686, 6.292, -16.468], [4.236, 6.003, -16.437], [-6.797, 8.374, -16.437], [-5.23, 4.202, -16.443], [-1.97, 1.38, -15.619], [-4.882, 9.883, -15.618], [-6.947, 6.007, -15.602], [-1.006, 8.104, -15.578], [0.462, 3.947, -15.579], [-3.369, 5.741, -15.591], [-2.471, 9.93, -14.898], [0.422, 1.434, -14.856], [-3.623, 3.078, -14.875], [-5.048, 7.549, -14.844], [2.462, 5.358, -14.826], [-1.862, 4.441, -14.294], [-6.805, 9.28, -13.953], [0.221, 6.461, -13.876], [-5.222, 5.151, -13.731], [-2.859, 7.84, -13.665], [-4.029, 11.544, -13.616], [-1.419, 1.06, -13.154], [-2.088, 3.406, -11.432], [-0.002, 5.097, -11.284], [-4.548, 4.53, -11.208], [-2.276, 9.384, -11.157], [2.158, 3.609, -11.066], [-4.401, 10.954, -10.983], [-2.223, 1.706, -9.069], [-6.75, 7.925, -9.09], [-4.577, 6.105, -9.041], [-2.294, 7.748, -8.907], [0.085, 6.267, -8.902], [-4.528, 12.618, -8.909], [-4.539, 4.721, -6.731], [-2.286, 9.585, -6.77], [-4.512, 11.071, -6.719], [2.27, 3.233, -6.786], [0.036, 4.725, -6.717], [-2.251, 3.29, -6.76], [-4.501, 6.213, -4.5], [-2.25, 7.905, -4.5], [-4.501, 12.537, -4.5], [-6.751, 7.905, -4.5], [0.0, 6.213, -4.5], [2.25, 7.905, -4.5], [-4.501, 4.744, -2.25], [-2.25, 9.598, -2.25], [-4.501, 11.068, -2.25], [2.25, 3.273, -2.25], [0.0, 4.744, -2.25], [-2.25, 3.273, -2.25], [-4.501, 6.213, 0.0], [-2.25, 7.905, 0.0], [-4.501, 12.537, 0.0], [-6.751, 7.905, 0.0], [0.0, 6.213, 0.0], [2.25, 7.905, 0.0], [-4.501, 4.744, 2.25], [-2.25, 9.598, 2.25], [-4.501, 11.068, 2.25], [2.25, 3.273, 2.25], [0.0, 4.744, 2.25], [-2.25, 3.273, 2.25], [-4.501, 6.213, 4.5], [-2.25, 7.905, 4.5], [-4.501, 12.537, 4.5], [-6.751, 7.905, 4.5], [0.0, 6.213, 4.5], [2.25, 7.905, 4.5], [-4.495, 4.723, 6.704], [-2.253, 9.669, 6.689], [-4.539, 11.043, 6.705], [2.288, 3.088, 6.911], [0.021, 4.605, 6.646], [-2.288, 3.18, 6.888], [0.124, 6.59, 8.31], [0.029, 0.35, 8.438], [-4.719, 6.21, 8.91], [-2.339, 7.81, 8.786], [-6.763, 8.043, 9.348], [-2.248, 1.676, 9.294], [-1.754, 9.316, 11.025], [-4.246, 4.7, 11.063], [-2.942, 3.04, 12.562], [2.848, 5.464, 12.746], [-1.027, 7.047, 12.758], [-7.188, 5.185, 12.798], [-4.651, 7.725, 13.016], [0.345, 2.941, 13.015], [-4.774, 5.199, 13.557], [-2.757, 8.99, 13.561], [-6.341, 9.34, 13.678], [0.163, 0.584, 13.69], [-1.296, 4.713, 13.745], [1.211, 7.1, 13.767], [-0.375, 8.993, 14.458], [-2.915, 6.587, 14.451], [-4.442, 10.783, 14.48], [-6.429, 6.96, 14.503], [-1.421, 2.304, 14.517], [1.065, 4.732, 14.527], [-3.124, 4.177, 15.274], [-2.015, 10.761, 15.245], [-4.541, 8.405, 15.291], [0.932, 2.333, 15.344], [-0.565, 6.542, 15.352], [2.914, 6.248, 15.348], [-4.715, 5.955, 16.041], [-2.17, 8.359, 16.073], [1.287, 8.09, 16.088], [-8.185, 6.236, 16.087], [-0.737, 4.11, 16.116], [2.786, 3.845, 16.107], [-4.863, 3.539, 16.89], [-3.819, 10.157, 16.89], [-2.357, 5.933, 16.903], [-6.348, 7.752, 16.906], [1.137, 5.63, 16.916], [-0.845, 1.7, 16.936], [1.008, 3.194, 17.72], [-0.495, 7.42, 17.711], [-6.484, 5.31, 17.683], [-3.973, 7.763, 17.688], [3.52, 5.636, 17.721], [-2.495, 3.539, 17.729], [-8.121, 7.134, 18.509], [-0.632, 5.034, 18.52], [-2.121, 9.251, 18.506], [-5.59, 9.524, 18.513], [1.898, 7.407, 18.532], [-4.101, 5.304, 18.501], [-3.752, 11.073, 19.322], [-0.761, 2.639, 19.339], [-2.263, 6.852, 19.307], [-5.718, 7.073, 19.307], [1.773, 4.967, 19.329], [0.277, 9.179, 19.336], [-3.891, 8.628, 20.117], [3.621, 6.519, 20.136], [-2.391, 4.405, 20.156], [1.64, 2.573, 20.129], [0.13, 6.788, 20.148], [-5.861, 4.684, 20.137], [-5.489, 10.394, 20.943], [-2.508, 1.957, 20.962], [-4.008, 6.164, 20.912], [-1.519, 8.63, 20.935], [-7.49, 6.521, 20.946], [-0.009, 4.4, 20.957]]}}, {"contact_face": "(110)", "contact_strains_percent": [1.8, -2.8], "area_angstrom2": 56.9, "formula": "Cd23Mo12Ni48Se11Te14", "electron_barrier_eV": -0.3, "hole_barrier_eV": 1.39, "interface_energy_J_per_m2": 1.09, "k_mesh": [4, 4, 1], "largest_force_eV_per_angstrom": 0.032, "relaxation_settled": true, "thickest_mixed_layer_angstrom": 0.0, "contact_atoms": 60, "contact_atoms_over_3.6_angstrom_from_the_semiconductors": 35, "structure_from_the_learned_potential": {"lattice_angstrom": [[4.501, 6.324, 0.0], [-4.501, 6.324, 0.0], [0.386, -2.494, 39.107]], "species": ["Ni", "Ni", "Ni", "Ni", "Mo", "Mo", "Mo", "Mo", "Ni", "Ni", "Ni", "Ni", "Ni", "Ni", "Ni", "Ni", "Ni", "Ni", "Ni", "Ni", "Se", "Te", "Te", "Cd", "Te", "Te", "Cd", "Cd", "Se", "Cd", "Se", "Cd", "Cd", "Te", "Cd", "Te", "Se", "Cd", "Se", "Cd", "Cd", "Te", "Cd", "Te", "Se", "Cd", "Se", "Cd", "Cd", "Te", "Cd", "Te", "Se", "Cd", "Se", "Cd", "Cd", "Cd", "Te", "Te", "Cd", "Cd", "Se", "Se", "Cd", "Cd", "Te", "Te", "Ni", "Ni", "Ni", "Ni", "Ni", "Ni", "Ni", "Ni", "Ni", "Ni", "Ni", "Ni", "Mo", "Mo", "Mo", "Mo", "Ni", "Ni", "Ni", "Ni", "Ni", "Ni", "Ni", "Ni", "Ni", "Ni", "Ni", "Ni", "Mo", "Mo", "Mo", "Mo", "Ni", "Ni", "Ni", "Ni", "Ni", "Ni", "Ni", "Ni"], "cartesian_positions_angstrom": [[-0.817, 7.028, -16.189], [2.275, 3.863, -16.188], [3.683, 7.029, -16.181], [-2.226, 3.859, -16.17], [-3.074, 6.071, -15.37], [1.422, 6.114, -15.361], [0.019, 2.921, -15.362], [0.047, 9.237, -15.338], [3.679, 5.162, -14.625], [-2.211, 8.307, -14.613], [-0.851, 5.167, -14.594], [2.297, 8.336, -14.55], [1.459, 4.238, -13.804], [-0.011, 7.369, -13.75], [-0.014, 1.019, -13.741], [-3.044, 4.19, -13.735], [-0.72, 3.296, -12.991], [-0.848, 9.625, -12.983], [2.269, 6.406, -12.979], [-2.287, 6.452, -12.936], [1.515, 2.311, -12.376], [-0.064, 5.507, -11.981], [-0.047, 11.729, -11.929], [1.51, 8.662, -11.868], [2.255, 7.986, -9.157], [-2.16, 8.045, -9.155], [0.114, 0.127, -8.809], [-0.012, 6.456, -8.542], [-0.01, 11.086, -6.777], [2.292, 3.183, -6.793], [0.016, 4.649, -6.681], [-2.289, 3.254, -6.778], [0.0, 12.537, -4.5], [-2.25, 7.905, -4.5], [0.0, 6.213, -4.5], [2.25, 7.905, -4.5], [0.0, 11.068, -2.25], [2.25, 3.273, -2.25], [0.0, 4.744, -2.25], [-2.25, 3.273, -2.25], [0.0, 12.537, 0.0], [-2.25, 7.905, 0.0], [0.0, 6.213, 0.0], [2.25, 7.905, 0.0], [0.0, 11.068, 2.25], [2.25, 3.273, 2.25], [0.0, 4.744, 2.25], [-2.25, 3.273, 2.25], [0.0, 12.537, 4.5], [-2.25, 7.905, 4.5], [0.0, 6.213, 4.5], [2.25, 7.905, 4.5], [-0.008, 11.055, 6.746], [2.242, 3.255, 6.745], [-0.007, 4.731, 6.746], [-2.259, 3.256, 6.746], [0.009, 6.248, 8.927], [0.009, 12.572, 8.927], [-2.245, 7.914, 9.036], [2.255, 7.914, 9.036], [2.203, 3.379, 11.165], [-2.298, 3.38, 11.165], [-0.046, 4.801, 11.205], [-0.047, 11.125, 11.204], [0.33, 5.366, 13.791], [0.328, 11.69, 13.791], [-2.636, 8.506, 13.862], [1.865, 8.506, 13.862], [-0.418, 7.606, 14.869], [-0.417, 1.282, 14.869], [-1.861, 4.324, 14.936], [2.64, 4.322, 14.936], [1.881, 6.611, 15.625], [-2.62, 6.611, 15.625], [0.39, 9.799, 15.681], [0.389, 3.475, 15.681], [-0.438, 5.662, 16.452], [-0.438, 11.986, 16.451], [2.681, 8.808, 16.535], [-1.82, 8.808, 16.536], [-2.686, 4.753, 17.236], [1.815, 4.752, 17.235], [0.427, 7.881, 17.253], [0.427, 1.556, 17.253], [-0.425, 10.125, 18.07], [-0.425, 3.801, 18.07], [2.666, 6.949, 18.084], [-1.836, 6.948, 18.086], [0.38, 6.022, 18.876], [-4.12, 6.023, 18.877], [1.849, 9.188, 18.886], [1.85, 2.863, 18.886], [-1.831, 5.088, 19.698], [2.672, 5.089, 19.695], [-0.432, 1.931, 19.69], [-0.433, 8.255, 19.69], [0.434, 4.162, 20.5], [0.431, 10.485, 20.501], [-2.7, 7.326, 20.501], [1.8, 7.323, 20.495], [-1.836, 3.229, 21.312], [-1.836, 9.561, 21.312], [-0.434, 6.399, 21.308], [4.067, 6.4, 21.311], [0.387, 8.623, 22.115], [0.383, 2.306, 22.125], [-2.65, 5.462, 22.121], [1.853, 5.473, 22.122]]}, "structure_relaxed_in_r2scan": {"lattice_angstrom": [[4.501, 6.324, 0.0], [-4.501, 6.324, 0.0], [0.399, -2.489, 39.103]], "species": ["Ni", "Ni", "Ni", "Ni", "Mo", "Mo", "Mo", "Mo", "Ni", "Ni", "Ni", "Ni", "Ni", "Ni", "Ni", "Ni", "Ni", "Ni", "Ni", "Ni", "Se", "Te", "Te", "Cd", "Te", "Te", "Cd", "Cd", "Se", "Cd", "Se", "Cd", "Cd", "Te", "Cd", "Te", "Se", "Cd", "Se", "Cd", "Cd", "Te", "Cd", "Te", "Se", "Cd", "Se", "Cd", "Cd", "Te", "Cd", "Te", "Se", "Cd", "Se", "Cd", "Cd", "Cd", "Te", "Te", "Cd", "Cd", "Se", "Se", "Cd", "Cd", "Te", "Te", "Ni", "Ni", "Ni", "Ni", "Ni", "Ni", "Ni", "Ni", "Ni", "Ni", "Ni", "Ni", "Mo", "Mo", "Mo", "Mo", "Ni", "Ni", "Ni", "Ni", "Ni", "Ni", "Ni", "Ni", "Ni", "Ni", "Ni", "Ni", "Mo", "Mo", "Mo", "Mo", "Ni", "Ni", "Ni", "Ni", "Ni", "Ni", "Ni", "Ni"], "cartesian_positions_angstrom": [[-0.811, 7.024, -16.189], [2.257, 3.863, -16.181], [3.684, 7.031, -16.186], [-2.248, 3.857, -16.175], [-3.078, 6.073, -15.377], [1.422, 6.125, -15.35], [0.005, 2.917, -15.361], [0.03, 9.22, -15.334], [3.693, 5.157, -14.623], [-2.231, 8.3, -14.601], [-0.846, 5.153, -14.589], [2.282, 8.329, -14.542], [1.462, 4.246, -13.795], [-0.035, 7.346, -13.723], [-0.028, 1.022, -13.732], [-3.043, 4.182, -13.732], [-0.726, 3.3, -12.982], [-0.849, 9.633, -12.999], [2.277, 6.409, -12.962], [-2.303, 6.442, -12.946], [1.49, 2.306, -12.369], [-0.045, 5.498, -11.955], [-0.02, 11.715, -11.91], [1.482, 8.66, -11.884], [2.268, 7.983, -9.164], [-2.15, 8.04, -9.146], [0.121, 0.101, -8.837], [0.009, 6.448, -8.554], [-0.001, 11.086, -6.754], [2.3, 3.189, -6.81], [0.02, 4.648, -6.664], [-2.286, 3.249, -6.812], [0.0, 12.537, -4.5], [-2.25, 7.905, -4.5], [0.0, 6.213, -4.5], [2.25, 7.905, -4.5], [0.0, 11.068, -2.25], [2.25, 3.273, -2.25], [0.0, 4.744, -2.25], [-2.25, 3.273, -2.25], [0.0, 12.537, 0.0], [-2.25, 7.905, 0.0], [0.0, 6.213, 0.0], [2.25, 7.905, 0.0], [0.0, 11.068, 2.25], [2.25, 3.273, 2.25], [0.0, 4.744, 2.25], [-2.25, 3.273, 2.25], [0.0, 12.537, 4.5], [-2.25, 7.905, 4.5], [0.0, 6.213, 4.5], [2.25, 7.905, 4.5], [-0.005, 11.064, 6.728], [2.244, 3.266, 6.764], [-0.004, 4.74, 6.729], [-2.256, 3.267, 6.763], [0.011, 6.253, 8.932], [0.01, 12.578, 8.932], [-2.243, 7.932, 9.036], [2.257, 7.932, 9.035], [2.204, 3.402, 11.203], [-2.296, 3.401, 11.204], [-0.045, 4.82, 11.176], [-0.045, 11.144, 11.175], [0.338, 5.36, 13.792], [0.338, 11.685, 13.791], [-2.652, 8.506, 13.849], [1.849, 8.506, 13.848], [-0.415, 7.596, 14.868], [-0.416, 1.272, 14.869], [-1.866, 4.313, 14.936], [2.634, 4.316, 14.933], [1.889, 6.602, 15.61], [-2.613, 6.601, 15.61], [0.378, 9.782, 15.662], [0.379, 3.458, 15.662], [-0.431, 5.65, 16.45], [-0.429, 11.974, 16.447], [2.665, 8.801, 16.53], [-1.836, 8.802, 16.528], [-2.68, 4.746, 17.238], [1.823, 4.743, 17.237], [0.429, 7.862, 17.261], [0.429, 1.536, 17.264], [-0.41, 10.11, 18.071], [-0.41, 3.783, 18.07], [2.655, 6.935, 18.091], [-1.845, 6.936, 18.092], [0.372, 6.004, 18.87], [-4.126, 6.006, 18.874], [1.86, 9.177, 18.883], [1.858, 2.851, 18.884], [-1.834, 5.084, 19.69], [2.669, 5.082, 19.691], [-0.428, 1.928, 19.687], [-0.426, 8.252, 19.685], [0.441, 4.155, 20.499], [0.44, 10.476, 20.509], [-2.703, 7.325, 20.505], [1.794, 7.321, 20.495], [-1.831, 3.224, 21.31], [-1.83, 9.552, 21.315], [-0.427, 6.39, 21.311], [4.077, 6.396, 21.314], [0.385, 8.622, 22.116], [0.384, 2.313, 22.126], [-2.642, 5.466, 22.122], [1.858, 5.473, 22.114]]}}, {"contact_face": "(010)", "contact_strains_percent": [1.8, 0.4], "area_angstrom2": 113.9, "formula": "Cd52Mo36Ni120Se27Te28", "electron_barrier_eV": -0.14, "hole_barrier_eV": 1.24, "interface_energy_J_per_m2": 1.21, "rough_electron_barriers_at_the_semiconductors_upper_and_lower_faces_from_the_field_in_its_middle_eV": [-0.47, 0.18], "k_mesh": [4, 2, 1], "largest_force_eV_per_angstrom": 0.059, "relaxation_settled": true, "thickest_mixed_layer_angstrom": 0.0, "contact_atoms": 156, "contact_atoms_over_3.6_angstrom_from_the_semiconductors": 108, "structure_from_the_learned_potential": {"lattice_angstrom": [[9.002, 0.0, 0.0], [0.0, 12.648, 0.0], [3.59, 6.255, 45.215]], "species": ["Ni", "Ni", "Ni", "Ni", "Ni", "Ni", "Ni", "Ni", "Ni", "Ni", "Ni", "Ni", "Mo", "Ni", "Mo", "Mo", "Ni", "Mo", "Mo", "Ni", "Ni", "Ni", "Mo", "Ni", "Ni", "Ni", "Ni", "Ni", "Ni", "Ni", "Ni", "Ni", "Ni", "Ni", "Ni", "Ni", "Se", "Te", "Cd", "Te", "Cd", "Cd", "Te", "Te", "Cd", "Cd", "Se", "Se", "Se", "Cd", "Cd", "Se", "Cd", "Te", "Te", "Cd", "Te", "Te", "Cd", "Cd", "Cd", "Se", "Cd", "Se", "Cd", "Se", "Cd", "Se", "Cd", "Cd", "Te", "Cd", "Te", "Cd", "Te", "Cd", "Te", "Se", "Cd", "Se", "Cd", "Se", "Cd", "Se", "Cd", "Cd", "Te", "Cd", "Te", "Cd", "Te", "Cd", "Te", "Se", "Cd", "Se", "Cd", "Se", "Cd", "Se", "Cd", "Cd", "Te", "Cd", "Te", "Cd", "Te", "Cd", "Te", "Se", "Cd", "Se", "Cd", "Se", "Cd", "Se", "Cd", "Cd", "Cd", "Cd", "Cd", "Te", "Te", "Te", "Te", "Cd", "Cd", "Cd", "Cd", "Se", "Se", "Se", "Se", "Te", "Te", "Cd", "Cd", "Cd", "Cd", "Se", "Te", "Te", "Se", "Ni", "Ni", "Ni", "Ni", "Ni", "Ni", "Ni", "Ni", "Ni", "Ni", "Ni", "Ni", "Ni", "Ni", "Ni", "Ni", "Ni", "Ni", "Mo", "Mo", "Mo", "Mo", "Mo", "Mo", "Ni", "Ni", "Ni", "Ni", "Ni", "Ni", "Ni", "Ni", "Ni", "Ni", "Ni", "Ni", "Ni", "Ni", "Ni", "Ni", "Ni", "Ni", "Mo", "Mo", "Mo", "Mo", "Mo", "Mo", "Ni", "Ni", "Ni", "Ni", "Ni", "Ni", "Ni", "Ni", "Ni", "Ni", "Ni", "Ni", "Mo", "Mo", "Mo", "Mo", "Mo", "Mo", "Ni", "Ni", "Ni", "Ni", "Ni", "Ni", "Ni", "Ni", "Ni", "Ni", "Ni", "Ni", "Ni", "Ni", "Ni", "Ni", "Ni", "Ni", "Ni", "Ni", "Ni", "Ni", "Ni", "Ni", "Mo", "Mo", "Mo", "Mo", "Mo", "Mo", "Ni", "Ni", "Ni", "Ni", "Ni", "Ni", "Ni", "Ni", "Ni", "Ni", "Ni", "Ni", "Mo", "Mo", "Mo", "Mo", "Mo", "Mo", "Ni", "Ni", "Ni", "Ni", "Ni", "Ni"], "cartesian_positions_angstrom": [[1.496, 8.085, -17.57], [1.514, 12.302, -17.544], [7.389, 5.97, -17.57], [1.502, 3.864, -17.556], [7.403, 10.195, -17.547], [2.904, 10.206, -17.531], [2.889, 5.968, -17.527], [5.998, 3.853, -17.504], [2.953, 1.752, -17.494], [6.004, 12.301, -17.474], [7.43, 1.751, -17.492], [5.976, 8.084, -17.458], [0.677, 1.76, -16.349], [8.223, 8.081, -16.352], [5.136, 5.964, -16.324], [0.619, 5.965, -16.314], [3.679, 8.069, -16.275], [0.658, 10.218, -16.281], [5.13, 10.213, -16.258], [3.763, 3.864, -16.245], [8.194, 3.903, -16.255], [8.235, 12.259, -16.229], [5.209, 1.735, -16.225], [3.739, 12.308, -16.2], [1.504, 12.33, -15.146], [7.292, 6.11, -15.161], [7.349, 10.027, -15.145], [1.388, 3.88, -15.147], [1.384, 8.08, -15.148], [2.869, 10.158, -15.09], [7.586, 1.758, -15.058], [2.846, 6.022, -15.047], [5.979, 3.863, -15.045], [6.035, 12.253, -15.016], [2.936, 1.832, -15.023], [5.748, 8.094, -14.909], [3.293, 4.065, -13.912], [8.246, 8.017, -13.77], [8.301, 4.369, -13.606], [3.334, 8.158, -13.59], [8.48, 11.682, -13.541], [3.528, 12.201, -13.509], [0.868, 1.626, -13.516], [5.749, 1.685, -13.404], [5.515, 5.896, -13.25], [5.822, 10.239, -13.107], [4.273, 11.175, -11.171], [8.746, 10.799, -11.093], [-0.007, 4.762, -11.082], [2.41, 3.652, -11.075], [2.093, 9.706, -11.021], [4.727, 4.977, -10.896], [6.756, 3.304, -10.849], [6.71, 8.221, -9.332], [2.275, 1.611, -9.126], [0.097, 12.436, -9.069], [2.239, 7.808, -8.99], [6.814, 1.439, -8.87], [4.489, 12.546, -8.824], [8.765, 6.447, -8.854], [4.728, 6.469, -8.619], [9.023, 11.071, -6.746], [6.806, 9.502, -6.853], [8.975, 4.769, -6.768], [6.762, 3.281, -6.712], [4.503, 10.993, -6.695], [2.222, 9.562, -6.774], [4.48, 4.69, -6.689], [2.189, 3.224, -6.79], [9.002, 12.537, -4.5], [6.751, 7.905, -4.5], [9.002, 6.213, -4.5], [6.751, 1.58, -4.5], [4.501, 12.537, -4.5], [2.25, 7.905, -4.5], [4.501, 6.213, -4.5], [2.25, 1.58, -4.5], [9.002, 11.068, -2.25], [6.751, 9.598, -2.25], [9.002, 4.744, -2.25], [6.751, 3.273, -2.25], [4.501, 11.068, -2.25], [2.25, 9.598, -2.25], [4.501, 4.744, -2.25], [2.25, 3.273, -2.25], [9.002, 12.537, 0.0], [6.751, 7.905, 0.0], [9.002, 6.213, 0.0], [6.751, 1.58, 0.0], [4.501, 12.537, 0.0], [2.25, 7.905, 0.0], [4.501, 6.213, 0.0], [2.25, 1.58, 0.0], [9.002, 11.068, 2.25], [6.751, 9.598, 2.25], [9.002, 4.744, 2.25], [6.751, 3.273, 2.25], [4.501, 11.068, 2.25], [2.25, 9.598, 2.25], [4.501, 4.744, 2.25], [2.25, 3.273, 2.25], [9.002, 12.537, 4.5], [6.751, 7.905, 4.5], [9.002, 6.213, 4.5], [6.751, 1.58, 4.5], [4.501, 12.537, 4.5], [2.25, 7.905, 4.5], [4.501, 6.213, 4.5], [2.25, 1.58, 4.5], [8.993, 10.968, 6.705], [6.743, 9.495, 6.797], [9.002, 4.813, 6.802], [6.751, 3.351, 6.671], [4.493, 10.968, 6.706], [2.243, 9.496, 6.796], [4.501, 4.815, 6.802], [2.252, 3.351, 6.671], [0.014, 12.548, 8.81], [4.516, 12.543, 8.816], [4.481, 6.266, 9.06], [8.982, 6.262, 9.06], [2.263, 1.529, 8.825], [6.761, 1.531, 8.826], [2.234, 7.957, 9.208], [6.737, 7.957, 9.21], [6.679, 3.241, 10.961], [2.18, 3.238, 10.961], [2.309, 9.945, 11.173], [6.815, 9.944, 11.176], [8.945, 4.601, 11.22], [0.059, 11.357, 11.214], [4.442, 4.605, 11.218], [4.56, 11.348, 11.219], [6.881, 1.81, 13.621], [2.387, 1.807, 13.624], [8.944, 12.262, 13.756], [4.442, 12.242, 13.763], [8.845, 4.206, 13.896], [4.339, 4.218, 13.894], [2.368, 10.154, 14.036], [8.779, 7.415, 14.04], [4.287, 7.441, 14.039], [6.902, 10.156, 14.043], [2.089, 8.022, 15.278], [6.598, 8.021, 15.282], [2.086, 12.237, 15.329], [6.589, 12.234, 15.332], [5.069, 1.698, 15.366], [0.57, 1.702, 15.368], [2.115, 3.74, 15.377], [6.613, 3.742, 15.378], [0.534, 10.116, 15.406], [5.056, 10.107, 15.407], [5.318, 5.869, 15.55], [0.822, 5.861, 15.555], [4.298, 12.234, 16.526], [8.798, 12.24, 16.53], [8.821, 8.04, 16.559], [4.318, 8.042, 16.557], [4.347, 3.79, 16.561], [8.846, 3.788, 16.564], [7.472, 5.888, 16.588], [2.973, 5.889, 16.59], [2.854, 10.142, 16.604], [7.357, 1.68, 16.598], [2.858, 1.679, 16.598], [7.355, 10.142, 16.617], [2.04, 8.017, 17.792], [6.541, 8.016, 17.794], [2.013, 12.225, 17.794], [6.513, 12.227, 17.797], [2.05, 3.802, 17.811], [5.1, 1.684, 17.808], [6.55, 3.801, 17.813], [0.599, 1.685, 17.811], [0.594, 10.127, 17.832], [5.092, 10.127, 17.832], [5.164, 5.898, 17.904], [0.661, 5.899, 17.909], [7.327, 10.116, 19.063], [2.826, 10.115, 19.06], [7.328, 1.689, 19.036], [2.827, 1.689, 19.034], [7.365, 5.907, 19.052], [2.864, 5.907, 19.051], [4.256, 8.01, 19.028], [8.757, 8.009, 19.031], [4.238, 12.227, 19.008], [8.739, 12.228, 19.01], [4.265, 3.794, 19.023], [8.766, 3.794, 19.027], [5.105, 10.12, 20.289], [0.605, 10.119, 20.293], [5.107, 1.686, 20.276], [0.606, 1.686, 20.282], [5.126, 5.903, 20.325], [0.625, 5.904, 20.332], [6.516, 8.008, 20.281], [2.014, 8.008, 20.279], [6.504, 12.228, 20.272], [2.002, 12.228, 20.267], [6.522, 3.797, 20.286], [2.02, 3.798, 20.283], [7.372, 10.119, 21.532], [2.869, 10.12, 21.53], [7.372, 1.687, 21.524], [2.871, 1.687, 21.517], [7.386, 5.903, 21.542], [2.884, 5.903, 21.541], [4.293, 8.013, 21.519], [8.793, 8.013, 21.529], [4.282, 12.228, 21.502], [8.783, 12.227, 21.505], [4.293, 3.793, 21.515], [8.793, 3.793, 21.522], [5.103, 10.121, 22.753], [0.601, 10.12, 22.764], [5.103, 1.688, 22.744], [0.599, 1.689, 22.758], [5.112, 5.903, 22.772], [0.608, 5.904, 22.786], [6.512, 8.01, 22.762], [2.008, 8.011, 22.761], [6.501, 12.229, 22.747], [2.0, 12.226, 22.739], [6.509, 3.795, 22.759], [2.008, 3.797, 22.752], [7.325, 10.119, 23.995], [2.824, 10.116, 23.999], [7.324, 1.688, 23.993], [2.818, 1.688, 23.976], [7.333, 5.903, 24.017], [2.83, 5.906, 24.014], [4.242, 8.01, 23.978], [8.743, 8.009, 24.003], [4.232, 12.226, 23.975], [8.731, 12.228, 23.978], [4.238, 3.799, 23.988], [8.736, 3.796, 23.998], [5.1, 10.121, 25.213], [0.6, 10.118, 25.235], [5.094, 1.689, 25.204], [0.592, 1.689, 25.239], [5.105, 5.902, 25.229], [0.604, 5.904, 25.257], [6.514, 8.011, 25.242], [2.006, 8.01, 25.239], [6.498, 12.229, 25.217], [1.993, 12.226, 25.198], [6.504, 3.796, 25.227], [1.997, 3.799, 25.216], [7.366, 10.118, 26.481], [2.859, 10.116, 26.492], [7.356, 1.69, 26.489], [2.852, 1.692, 26.443], [7.377, 5.909, 26.515], [2.865, 5.902, 26.51], [4.293, 8.011, 26.446], [8.793, 8.013, 26.494], [4.272, 12.228, 26.461], [8.774, 12.23, 26.462], [4.276, 3.797, 26.475], [8.78, 3.794, 26.495]]}, "structure_relaxed_in_r2scan": {"lattice_angstrom": [[9.002, 0.0, 0.0], [0.0, 12.648, 0.0], [3.586, 6.254, 45.214]], "species": ["Ni", "Ni", "Ni", "Ni", "Ni", "Ni", "Ni", "Ni", "Ni", "Ni", "Ni", "Ni", "Mo", "Ni", "Mo", "Mo", "Ni", "Mo", "Mo", "Ni", "Ni", "Ni", "Mo", "Ni", "Ni", "Ni", "Ni", "Ni", "Ni", "Ni", "Ni", "Ni", "Ni", "Ni", "Ni", "Ni", "Se", "Te", "Cd", "Te", "Cd", "Cd", "Te", "Te", "Cd", "Cd", "Se", "Se", "Se", "Cd", "Cd", "Se", "Cd", "Te", "Te", "Cd", "Te", "Te", "Cd", "Cd", "Cd", "Se", "Cd", "Se", "Cd", "Se", "Cd", "Se", "Cd", "Cd", "Te", "Cd", "Te", "Cd", "Te", "Cd", "Te", "Se", "Cd", "Se", "Cd", "Se", "Cd", "Se", "Cd", "Cd", "Te", "Cd", "Te", "Cd", "Te", "Cd", "Te", "Se", "Cd", "Se", "Cd", "Se", "Cd", "Se", "Cd", "Cd", "Te", "Cd", "Te", "Cd", "Te", "Cd", "Te", "Se", "Cd", "Se", "Cd", "Se", "Cd", "Se", "Cd", "Cd", "Cd", "Cd", "Cd", "Te", "Te", "Te", "Te", "Cd", "Cd", "Cd", "Cd", "Se", "Se", "Se", "Se", "Te", "Te", "Cd", "Cd", "Cd", "Cd", "Se", "Te", "Te", "Se", "Ni", "Ni", "Ni", "Ni", "Ni", "Ni", "Ni", "Ni", "Ni", "Ni", "Ni", "Ni", "Ni", "Ni", "Ni", "Ni", "Ni", "Ni", "Mo", "Mo", "Mo", "Mo", "Mo", "Mo", "Ni", "Ni", "Ni", "Ni", "Ni", "Ni", "Ni", "Ni", "Ni", "Ni", "Ni", "Ni", "Ni", "Ni", "Ni", "Ni", "Ni", "Ni", "Mo", "Mo", "Mo", "Mo", "Mo", "Mo", "Ni", "Ni", "Ni", "Ni", "Ni", "Ni", "Ni", "Ni", "Ni", "Ni", "Ni", "Ni", "Mo", "Mo", "Mo", "Mo", "Mo", "Mo", "Ni", "Ni", "Ni", "Ni", "Ni", "Ni", "Ni", "Ni", "Ni", "Ni", "Ni", "Ni", "Ni", "Ni", "Ni", "Ni", "Ni", "Ni", "Ni", "Ni", "Ni", "Ni", "Ni", "Ni", "Mo", "Mo", "Mo", "Mo", "Mo", "Mo", "Ni", "Ni", "Ni", "Ni", "Ni", "Ni", "Ni", "Ni", "Ni", "Ni", "Ni", "Ni", "Mo", "Mo", "Mo", "Mo", "Mo", "Mo", "Ni", "Ni", "Ni", "Ni", "Ni", "Ni"], "cartesian_positions_angstrom": [[1.489, 8.091, -17.586], [1.51, 12.305, -17.549], [7.407, 5.972, -17.581], [1.497, 3.874, -17.565], [7.418, 10.199, -17.562], [2.911, 10.206, -17.555], [2.892, 5.976, -17.548], [5.996, 3.855, -17.507], [2.96, 1.754, -17.508], [6.004, 12.305, -17.487], [7.436, 1.755, -17.508], [5.973, 8.086, -17.459], [0.674, 1.769, -16.374], [8.228, 8.085, -16.348], [5.135, 5.973, -16.326], [0.635, 5.975, -16.318], [3.66, 8.081, -16.269], [0.668, 10.214, -16.301], [5.127, 10.211, -16.275], [3.761, 3.879, -16.233], [8.191, 3.912, -16.265], [8.249, 12.255, -16.232], [5.214, 1.738, -16.243], [3.748, 12.288, -16.206], [1.514, 12.346, -15.147], [7.288, 6.12, -15.156], [7.345, 10.023, -15.146], [1.365, 3.876, -15.146], [1.403, 8.088, -15.146], [2.869, 10.162, -15.075], [7.58, 1.758, -15.057], [2.864, 6.021, -15.035], [6.004, 3.869, -15.045], [6.047, 12.258, -15.026], [2.919, 1.828, -15.025], [5.715, 8.089, -14.887], [3.238, 4.055, -13.894], [8.272, 8.015, -13.786], [8.321, 4.435, -13.608], [3.342, 8.129, -13.58], [8.548, 11.596, -13.549], [3.504, 12.207, -13.512], [0.801, 1.619, -13.548], [5.709, 1.705, -13.442], [5.506, 5.86, -13.26], [5.778, 10.259, -13.154], [4.277, 11.185, -11.156], [8.752, 10.785, -11.054], [-0.026, 4.73, -11.038], [2.404, 3.649, -11.121], [2.104, 9.708, -11.036], [4.724, 4.96, -10.861], [6.743, 3.273, -10.869], [6.704, 8.204, -9.282], [2.284, 1.621, -9.12], [0.117, 12.44, -9.07], [2.228, 7.801, -8.979], [6.816, 1.423, -8.854], [4.482, 12.534, -8.827], [8.763, 6.421, -8.865], [4.705, 6.457, -8.613], [9.028, 11.079, -6.724], [6.808, 9.536, -6.849], [8.977, 4.765, -6.743], [6.762, 3.289, -6.732], [4.499, 10.995, -6.674], [2.22, 9.571, -6.79], [4.482, 4.684, -6.661], [2.192, 3.239, -6.805], [9.002, 12.537, -4.5], [6.751, 7.905, -4.5], [9.002, 6.213, -4.5], [6.751, 1.58, -4.5], [4.501, 12.537, -4.5], [2.25, 7.905, -4.5], [4.501, 6.213, -4.5], [2.25, 1.58, -4.5], [9.002, 11.068, -2.25], [6.751, 9.598, -2.25], [9.002, 4.744, -2.25], [6.751, 3.273, -2.25], [4.501, 11.068, -2.25], [2.25, 9.598, -2.25], [4.501, 4.744, -2.25], [2.25, 3.273, -2.25], [9.002, 12.537, 0.0], [6.751, 7.905, 0.0], [9.002, 6.213, 0.0], [6.751, 1.58, 0.0], [4.501, 12.537, 0.0], [2.25, 7.905, 0.0], [4.501, 6.213, 0.0], [2.25, 1.58, 0.0], [9.002, 11.068, 2.25], [6.751, 9.598, 2.25], [9.002, 4.744, 2.25], [6.751, 3.273, 2.25], [4.501, 11.068, 2.25], [2.25, 9.598, 2.25], [4.501, 4.744, 2.25], [2.25, 3.273, 2.25], [9.002, 12.537, 4.5], [6.751, 7.905, 4.5], [9.002, 6.213, 4.5], [6.751, 1.58, 4.5], [4.501, 12.537, 4.5], [2.25, 7.905, 4.5], [4.501, 6.213, 4.5], [2.25, 1.58, 4.5], [8.997, 10.957, 6.682], [6.745, 9.492, 6.821], [9.007, 4.821, 6.791], [6.756, 3.361, 6.687], [4.496, 10.957, 6.683], [2.245, 9.493, 6.821], [4.506, 4.822, 6.792], [2.256, 3.361, 6.688], [0.016, 12.531, 8.802], [4.518, 12.527, 8.807], [4.49, 6.247, 9.088], [8.991, 6.243, 9.088], [2.264, 1.52, 8.811], [6.762, 1.521, 8.811], [2.242, 7.95, 9.219], [6.745, 7.95, 9.22], [6.661, 3.209, 10.994], [2.162, 3.206, 10.994], [2.299, 9.938, 11.22], [6.803, 9.936, 11.225], [8.927, 4.578, 11.189], [0.052, 11.345, 11.186], [4.424, 4.581, 11.189], [4.554, 11.34, 11.19], [6.912, 1.837, 13.646], [2.418, 1.835, 13.648], [8.969, 12.275, 13.765], [4.468, 12.258, 13.772], [8.826, 4.246, 13.92], [4.321, 4.257, 13.917], [2.432, 10.177, 14.054], [8.768, 7.397, 14.018], [4.276, 7.42, 14.019], [6.962, 10.178, 14.061], [2.095, 8.015, 15.271], [6.605, 8.016, 15.276], [2.092, 12.256, 15.325], [6.595, 12.252, 15.328], [5.069, 1.691, 15.366], [0.57, 1.694, 15.368], [2.102, 3.73, 15.382], [6.601, 3.73, 15.385], [0.535, 10.136, 15.385], [5.053, 10.126, 15.386], [5.336, 5.889, 15.55], [0.836, 5.883, 15.555], [4.287, 12.232, 16.534], [8.787, 12.238, 16.537], [8.826, 8.039, 16.541], [4.322, 8.041, 16.539], [4.335, 3.792, 16.56], [8.834, 3.791, 16.564], [7.477, 5.894, 16.598], [2.977, 5.894, 16.598], [2.828, 10.138, 16.612], [7.365, 1.682, 16.628], [2.865, 1.682, 16.626], [7.331, 10.139, 16.625], [2.039, 8.013, 17.791], [6.539, 8.012, 17.795], [2.014, 12.226, 17.793], [6.514, 12.227, 17.798], [2.059, 3.813, 17.811], [5.1, 1.69, 17.823], [6.558, 3.812, 17.814], [0.599, 1.691, 17.827], [0.579, 10.125, 17.836], [5.077, 10.126, 17.837], [5.154, 5.902, 17.91], [0.652, 5.903, 17.916], [7.304, 10.116, 19.067], [2.806, 10.115, 19.062], [7.311, 1.692, 19.048], [2.808, 1.69, 19.044], [7.358, 5.911, 19.064], [2.858, 5.912, 19.062], [4.259, 8.013, 19.013], [8.759, 8.014, 19.016], [4.236, 12.23, 19.004], [8.736, 12.23, 19.006], [4.264, 3.799, 19.017], [8.764, 3.8, 19.021], [5.089, 10.126, 20.285], [0.587, 10.125, 20.289], [5.093, 1.692, 20.278], [0.592, 1.692, 20.286], [5.114, 5.906, 20.319], [0.614, 5.907, 20.328], [6.526, 8.013, 20.29], [2.022, 8.012, 20.286], [6.513, 12.235, 20.285], [2.01, 12.234, 20.279], [6.534, 3.801, 20.294], [2.03, 3.802, 20.288], [7.372, 10.126, 21.534], [2.869, 10.125, 21.527], [7.371, 1.691, 21.533], [2.871, 1.692, 21.523], [7.389, 5.906, 21.546], [2.887, 5.908, 21.543], [4.301, 8.015, 21.52], [8.8, 8.015, 21.532], [4.294, 12.236, 21.506], [8.794, 12.236, 21.51], [4.308, 3.798, 21.519], [8.807, 3.797, 21.527], [5.093, 10.124, 22.759], [0.59, 10.125, 22.768], [5.091, 1.689, 22.752], [0.588, 1.691, 22.767], [5.105, 5.906, 22.777], [0.6, 5.905, 22.791], [6.521, 8.014, 22.752], [2.016, 8.015, 22.745], [6.508, 12.233, 22.741], [2.011, 12.231, 22.731], [6.518, 3.798, 22.75], [2.019, 3.8, 22.739], [7.314, 10.122, 23.989], [2.808, 10.12, 23.985], [7.309, 1.689, 23.988], [2.799, 1.694, 23.971], [7.317, 5.904, 24.008], [2.812, 5.906, 24.001], [4.242, 8.015, 23.966], [8.743, 8.014, 23.993], [4.23, 12.23, 23.968], [8.73, 12.232, 23.973], [4.236, 3.801, 23.976], [8.736, 3.798, 23.991], [5.093, 10.122, 25.202], [0.588, 10.121, 25.224], [5.08, 1.692, 25.19], [0.586, 1.692, 25.227], [5.093, 5.907, 25.217], [0.594, 5.907, 25.244], [6.53, 8.014, 25.243], [2.018, 8.013, 25.234], [6.512, 12.231, 25.216], [2.006, 12.225, 25.194], [6.518, 3.798, 25.225], [2.012, 3.805, 25.209], [7.363, 10.119, 26.499], [2.854, 10.121, 26.494], [7.354, 1.691, 26.508], [2.846, 1.693, 26.46], [7.379, 5.907, 26.519], [2.865, 5.903, 26.512], [4.304, 8.015, 26.428], [8.803, 8.017, 26.48], [4.275, 12.227, 26.442], [8.785, 12.23, 26.451], [4.285, 3.805, 26.453], [8.796, 3.795, 26.477]]}}], "notes_on_the_results": {"notes": ["in cell 1 the two interfaces together are rich in the semiconductor's anions, as the search could choose among a face's endings and add atoms; a real contact with fewer to draw on could have another barrier", "at electron barriers under 0.14 eV the Fermi level is inside r²SCAN's own conduction band, whose electrons may hold the barrier up", "the search could add or remove atoms at the chemical potentials given, as if from a reservoir, and the interface energy includes what that gained; had the two crystals been their only source, with pure elements left over or the alloy's proportions shifted, the same cells would give 1.37 J/m², or less if those elements reacted in turn"]}, "run_times": ["structure search with the learned potential PET-MAD, 3 runs (108 to 263 atoms): 815 to 1,445 s each on 16 vCPUs (AMD EPYC).", "r²SCAN relaxation in our DFT code, 2 runs (108 to 164 atoms): 132 to 417 s each on 16 vCPUs (AMD EPYC).", "r²SCAN single point in our DFT code (164 atoms): 373 s on 60 vCPUs (AMD EPYC).", "r²SCAN single point in our DFT code (108 atoms): 223 s on 16 vCPUs (AMD EPYC).", "r²SCAN relaxation in our DFT code (263 atoms): 551 s on 60 vCPUs (AMD EPYC).", "r²SCAN single point in our DFT code (263 atoms): 562 s on 60 vCPUs (AMD EPYC)."]}